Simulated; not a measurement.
{"material": "amorphous SiO₂/largely crystalline HfO₂ with an oxide layer of 75% Ce and 25% Eu", "family": "dipole layers between amorphous silica and largely crystalline hafnia", "design": {"dopant": "Eu", "codopant": "Ce", "share": 75}, "added_cations_1e14_per_cm2": {"Ce": 5.44, "Eu": 1.81}, "method": "Learned potentials made this structure. NEP89 quenched the two films, and PET-MAD relaxed them, and then, with every mass set to 25 u, melted the middle of the stack at 5000 K, held it at 3200 K for 4.5 ps, cooled it to 1400 K in 9 ps and then to 100 K, and relaxed it. r²SCAN in VASP at 420 eV (PAW, Γ point, dipole correction) then relaxed it for up to 12 steps, towards 0.12 eV/Å. Atoms tagged 0 stayed where the potentials put them, and those tagged 2 moved as one body. A threshold shift is the vacuum step of a blank, which is the same stack with a layer of HfO₂, less this stack's. The learned potential is poor for open 4f shells, so it melted Y in place of Eu, and only the DFT relaxation tells the two apart. There Eu is trivalent, with its 4f electrons held in the core, so their levels are left out of the gap. Our DFT code has no PAW file of Eu, Gd or Yb with 4f in the core, so VASP calculated these cells. The undoped ones are our DFT code's.", "check_against_measurements": "This method missed its check: for six elements, differences between mean shifts were 0.32 V off, where 0.25 was allowed and predicting no change gives 0.44. That supports a large change's direction, and not its size. The other quantities are unchecked. No measured shift was compared for Ce. No measured shift was compared for Eu.", "limits": "There is no silicon channel, gate metal or fixed charge, and the layer was put at the interface by hand. The potentials have no explicit long-range electrostatics. PET-MAD's energies favour large dipoles more than r²SCAN's do, so it probably exaggerates differences between layers. The slab's free faces can set its gap. The melt's height is fixed by an assumed volume for each oxide, which the added thickness mostly repeats.", "note": "This is one small glass. Its step scatters from glass to glass by 0.6 to 1.2 V, depending on the layer, so only the mean of many is a prediction. A state's shares are of its weight inside VASP's PAW spheres, and another division would give other shares.", "zero_of_the_shifts": "The blank only adds HfO₂ to HfO₂, which should shift nothing, yet its vacuum step lies 0.26 ± 0.05 V from that of the stack with no layer, for an unknown cause. So the zero of these shifts is unsure by about that much, and those from the blank were mostly more negative than the measured ones.", "threshold_shift_of_all_cells_V": {"mean": -0.483, "standard_error": 0.062, "cells": 123, "mean_from_the_stack_with_no_layer": -0.203}, "r2SCAN": {"vacuum_step_hafnia_less_silica_eV": 0.041, "slab_gap_eV": 0.809, "highest_filled_state_shares": {"O": 0.88, "Si": 0.0, "Hf": 0.04, "Ce": 0.07, "Eu": 0.01}, "lowest_empty_state_shares": {"O": 0.01, "Si": 0.0, "Hf": 0.0, "Ce": 0.98, "Eu": 0.0}, "threshold_shift_V": -1.818, "largest_force_left_eV_per_angstrom": 0.392, "dopants": {"Ce": {"effective_coordination_number": 3.92, "oxygen_bond_angstrom": 2.173, "share_of_its_oxygens_on_Si": 0.46, "share_of_its_oxygens_on_Hf": 0.5}, "Eu": {"effective_coordination_number": 4.53, "oxygen_bond_angstrom": 2.255, "share_of_its_oxygens_on_Si": 0.64, "share_of_its_oxygens_on_Hf": 0.18}}, "Si_O_Si_bridges": 39, "oxygens_on_one_Si": 19, "O_O_bonds": 0}, "structure_from_the_learned_potentials": {"cell_angstrom": [10.5, 10.5, 30.0], "elements": "O O Si O Si Si Si O O O O Si O O O O O O O Si O Si O Si O Si Si O O Si O Si O O O O O Si O O Si O Si Si O O Si O O O O Si Si O O O Si O Si O O O O O O O O Si O Si Si O O O O O Hf O O Hf Hf Hf O O Hf O O O O O Hf O O Hf Hf Hf Hf O O O O O Hf O Hf O O O Hf O O O O O O O Hf Hf Hf Hf Hf O Hf Hf O O O O O O Hf O O Hf O O O Hf O O Hf O O O O Ce O O O O O Ce O Ce O Ce O O Eu O O O Ce O Eu Ce O", "tags": "10101110010010010110101010010010010000111011101000000100111001110110001011212111111121122221121212111121122121122222111111212111111121111221111111111111111111111111111", "positions_angstrom": [[3.299, 1.289, 10.067], [4.858, 1.587, 7.741], [6.394, 6.197, 10.202], [4.294, 5.002, 6.82], [2.384, 5.326, 11.875], [6.528, 10.005, 13.483], [3.377, 7.766, 18.539], [9.667, 4.363, 6.224], [8.791, 8.791, 8.367], [3.627, 4.386, 12.112], [9.619, 6.216, 7.887], [8.195, 3.984, 6.845], [5.101, 6.956, 10.842], [8.882, 0.385, 5.273], [7.023, 5.058, 6.489], [1.212, 4.19, 11.421], [2.601, 3.229, 6.008], [5.092, 10.195, 14.193], [9.095, 8.059, 12.583], [2.325, 1.642, 6.109], [1.843, 6.112, 13.187], [7.65, 1.052, 6.118], [3.011, 8.876, 10.593], [9.894, 7.629, 8.624], [9.537, 4.578, 16.042], [5.708, 5.776, 7.076], [1.197, 8.036, 6.348], [4.992, 1.987, 12.467], [0.794, 8.129, 7.945], [0.125, 5.529, 6.794], [7.694, 7.129, 10.511], [8.999, 10.402, 8.373], [2.305, 1.253, 7.712], [4.403, 6.495, 17.946], [0.942, 1.291, 5.366], [7.701, 0.554, 7.67], [5.988, 5.991, 8.664], [3.509, 1.893, 8.619], [9.55, 0.251, 9.862], [6.953, 4.72, 10.621], [3.654, 7.442, 10.201], [0.524, 9.231, 5.495], [8.223, 7.668, 13.939], [2.025, 9.609, 16.698], [9.984, 3.314, 13.203], [8.339, 3.732, 8.442], [10.139, 4.115, 11.824], [3.242, 3.494, 8.628], [4.696, 9.592, 7.185], [5.389, 7.23, 6.415], [7.774, 2.646, 6.066], [4.857, 0.524, 6.483], [4.173, 8.086, 7.092], [9.28, 3.252, 10.714], [3.883, 7.493, 8.586], [3.593, 0.827, 5.5], [7.823, 3.488, 9.993], [0.434, 9.662, 16.525], [9.112, 7.08, 11.306], [1.544, 5.079, 7.454], [6.196, 0.616, 5.585], [7.547, 2.518, 12.779], [6.736, 0.132, 11.957], [10.213, 7.602, 10.21], [0.556, 6.672, 5.727], [6.867, 2.196, 10.299], [2.559, 6.321, 10.594], [10.387, 0.167, 5.853], [2.803, 8.039, 6.232], [2.924, 4.26, 7.223], [6.428, 1.789, 11.859], [10.269, 0.291, 7.463], [2.419, 2.792, 22.004], [8.362, 1.015, 21.923], [5.955, 4.493, 22.904], [2.821, 0.962, 20.152], [1.68, 6.239, 23.88], [4.913, 6.239, 21.446], [0.413, 0.994, 20.71], [1.364, 6.26, 20.203], [6.42, 6.077, 18.433], [1.418, 2.712, 20.094], [2.842, 8.409, 15.927], [7.392, 6.174, 20.309], [9.365, 0.99, 23.658], [4.897, 2.737, 21.446], [9.847, 6.299, 19.209], [5.953, 0.992, 22.911], [8.151, 2.74, 24.005], [3.01, 7.991, 23.842], [6.843, 6.245, 22.285], [9.894, 2.747, 19.304], [0.516, 8.014, 20.706], [1.68, 9.736, 23.884], [3.982, 7.988, 22.047], [6.844, 2.742, 22.286], [6.741, 2.74, 18.067], [8.149, 6.235, 24.001], [5.369, 4.242, 18.528], [7.876, 4.618, 18.202], [2.218, 9.104, 18.286], [9.909, 9.745, 19.3], [9.367, 4.491, 23.645], [2.973, 4.52, 20.035], [3.387, 4.558, 17.99], [3.006, 0.988, 23.831], [10.429, 2.733, 22.942], [4.706, 8.786, 18.234], [6.844, 9.742, 22.289], [8.369, 4.448, 21.906], [0.456, 4.51, 20.668], [8.149, 9.736, 24.011], [10.428, 6.238, 22.945], [10.427, 9.736, 22.954], [5.953, 7.992, 22.912], [0.64, 4.486, 24.718], [3.931, 4.479, 21.965], [3.887, 1.003, 21.915], [6.341, 9.948, 18.392], [8.984, 4.469, 19.936], [2.236, 6.404, 15.105], [1.922, 3.03, 18.17], [9.366, 7.991, 23.654], [8.951, 8.058, 19.928], [3.008, 4.492, 23.83], [2.432, 6.227, 22.03], [8.349, 8.019, 21.897], [2.411, 9.672, 22.014], [0.503, 6.987, 15.8], [7.448, 2.717, 20.169], [1.75, 2.57, 16.106], [4.896, 9.739, 21.441], [0.64, 0.991, 24.727], [8.972, 1.02, 19.932], [3.122, 7.862, 20.166], [2.225, 4.689, 16.123], [6.83, 2.712, 16.036], [1.679, 2.738, 23.878], [0.639, 7.985, 24.726], [7.387, 9.855, 20.26], [1.426, 9.815, 20.166], [7.624, 7.979, 18.416], [4.008, 3.019, 16.64], [4.278, 6.544, 14.857], [2.77, 2.222, 14.414], [1.505, 10.29, 9.991], [6.743, 8.364, 13.6], [1.144, 0.915, 11.58], [10.381, 1.895, 16.006], [9.518, 5.602, 11.756], [6.492, 9.727, 16.437], [9.385, 0.952, 12.409], [8.747, 8.376, 15.281], [9.186, 0.133, 15.955], [6.726, 6.472, 16.523], [4.782, 1.487, 15.61], [10.309, 0.203, 13.865], [8.146, 6.085, 14.196], [8.199, 3.86, 14.543], [5.425, 1.216, 18.085], [2.656, 0.595, 16.493], [7.768, 0.272, 14.204], [9.23, 6.435, 16.59], [2.141, 6.5, 18.341], [2.933, 2.376, 12.243], [5.28, 8.006, 15.738], [8.016, 0.938, 18.095]]}, "structure_after_r2SCAN": {"cell_angstrom": [10.5, 10.5, 30.0], "elements": "O O Si O Si Si Si O O O O Si O O O O O O O Si O Si O Si O Si Si O O Si O Si O O O O O Si O O Si O Si Si O O Si O O O O Si Si O O O Si O Si O O O O O O O O Si O Si Si O O O O O Hf O O Hf Hf Hf O O Hf O O O O O Hf O O Hf Hf Hf Hf O O O O O Hf O Hf O O O Hf O O O O O O O Hf Hf Hf Hf Hf O Hf Hf O O O O O O Hf O O Hf O O O Hf O O Hf O O O O Ce O O O O O Ce O Ce O Ce O O Eu O O O Ce O Eu Ce O", "tags": "10101110010010010110101010010010010000111011101000000100111001110110001011212111111121122221121212111121122121122222111111212111111121111221111111111111111111111111111", "positions_angstrom": [[3.195, 1.211, 10.016], [4.858, 1.587, 7.741], [6.409, 6.149, 10.205], [4.294, 5.002, 6.82], [2.472, 5.226, 11.923], [6.628, 10.015, 13.486], [3.545, 7.51, 18.58], [9.667, 4.363, 6.224], [8.791, 8.791, 8.367], [3.699, 4.269, 12.179], [9.619, 6.216, 7.887], [8.195, 3.984, 6.845], [5.123, 6.933, 10.836], [8.882, 0.385, 5.273], [7.023, 5.058, 6.489], [1.254, 4.106, 11.551], [2.601, 3.229, 6.008], [5.173, 10.335, 14.071], [9.131, 8.062, 12.586], [2.325, 1.642, 6.109], [1.993, 6.043, 13.233], [7.65, 1.052, 6.118], [2.961, 8.794, 10.603], [9.894, 7.629, 8.624], [9.425, 4.45, 15.892], [5.708, 5.776, 7.076], [1.197, 8.036, 6.348], [4.936, 1.759, 11.911], [0.794, 8.129, 7.945], [0.125, 5.529, 6.794], [7.733, 7.048, 10.524], [8.999, 10.402, 8.373], [2.305, 1.253, 7.712], [4.599, 6.25, 17.965], [0.942, 1.291, 5.366], [7.701, 0.554, 7.67], [5.988, 5.991, 8.664], [3.509, 1.893, 8.619], [9.574, 0.242, 9.857], [6.936, 4.648, 10.596], [3.658, 7.378, 10.203], [0.524, 9.231, 5.495], [8.23, 7.62, 13.909], [2.182, 9.324, 16.751], [9.872, 3.261, 13.22], [8.339, 3.732, 8.442], [10.16, 4.1, 11.881], [3.242, 3.494, 8.628], [4.696, 9.592, 7.185], [5.389, 7.23, 6.415], [7.774, 2.646, 6.066], [4.857, 0.524, 6.483], [4.173, 8.086, 7.092], [9.334, 3.285, 10.715], [3.883, 7.493, 8.586], [3.593, 0.827, 5.5], [7.881, 3.46, 9.984], [0.609, 9.33, 16.475], [9.152, 7.061, 11.322], [1.544, 5.079, 7.454], [6.196, 0.616, 5.585], [7.411, 2.471, 12.743], [6.93, 0.057, 11.938], [10.225, 7.612, 10.206], [0.556, 6.672, 5.727], [7.048, 2.082, 10.194], [2.624, 6.201, 10.615], [10.387, 0.167, 5.853], [2.803, 8.039, 6.232], [2.924, 4.26, 7.223], [6.47, 1.663, 11.688], [10.269, 0.291, 7.463], [2.565, 2.537, 22.025], [8.489, 0.74, 21.937], [6.09, 4.234, 22.913], [2.933, 0.708, 20.184], [1.815, 5.981, 23.889], [5.066, 5.98, 21.469], [0.533, 0.722, 20.754], [1.527, 6.02, 20.243], [6.598, 5.768, 18.474], [1.538, 2.454, 20.165], [3.057, 8.127, 16.009], [7.561, 5.943, 20.315], [9.5, 0.732, 23.667], [5.034, 2.478, 21.475], [9.996, 6.054, 19.202], [6.088, 0.734, 22.92], [8.286, 2.482, 24.014], [3.145, 7.732, 23.851], [6.978, 5.987, 22.294], [10.024, 2.489, 19.401], [0.639, 7.757, 20.72], [1.815, 9.478, 23.893], [4.128, 7.729, 22.076], [6.979, 2.483, 22.295], [6.885, 2.496, 18.175], [8.284, 5.976, 24.01], [5.523, 3.994, 18.596], [8.041, 4.315, 18.268], [2.362, 8.836, 18.34], [10.046, 9.487, 19.31], [9.502, 4.232, 23.654], [3.133, 4.298, 20.093], [3.535, 4.32, 18.084], [3.141, 0.73, 23.84], [10.564, 2.474, 22.951], [4.872, 8.54, 18.348], [6.979, 9.484, 22.298], [8.491, 4.198, 21.918], [0.604, 4.284, 20.704], [8.284, 9.478, 24.02], [10.563, 5.98, 22.954], [10.562, 9.478, 22.962], [6.088, 7.734, 22.921], [0.775, 4.227, 24.727], [4.08, 4.226, 22.003], [4.028, 0.744, 21.94], [6.502, 9.663, 18.422], [9.158, 4.23, 19.98], [2.402, 6.188, 15.154], [2.012, 2.86, 18.269], [9.5, 7.732, 23.663], [9.094, 7.804, 19.946], [3.143, 4.234, 23.839], [2.579, 5.976, 22.058], [8.487, 7.765, 21.906], [2.559, 9.409, 22.028], [0.624, 6.754, 15.68], [7.58, 2.435, 20.211], [1.959, 2.373, 16.224], [5.039, 9.483, 21.462], [0.775, 0.732, 24.736], [9.116, 0.748, 19.967], [3.268, 7.572, 20.205], [2.343, 4.474, 16.164], [6.794, 2.497, 16.142], [1.814, 2.479, 23.887], [0.774, 7.727, 24.734], [7.539, 9.58, 20.27], [1.562, 9.569, 20.214], [7.762, 7.732, 18.378], [4.06, 2.757, 16.818], [4.458, 6.222, 14.882], [2.953, 2.001, 14.536], [1.485, 10.244, 9.999], [6.773, 8.38, 13.617], [1.1, 0.817, 11.6], [10.608, 1.647, 16.221], [9.636, 5.614, 11.78], [6.428, 9.553, 16.422], [9.379, 1.006, 12.495], [8.771, 8.192, 15.309], [9.388, -0.033, 16.003], [6.925, 6.037, 16.532], [4.913, 1.126, 15.87], [10.387, 0.239, 13.925], [7.946, 6.055, 13.957], [7.847, 3.904, 14.548], [5.591, 0.946, 18.22], [2.802, 0.319, 16.59], [7.876, 0.23, 14.25], [9.412, 6.271, 16.645], [2.313, 6.242, 18.365], [2.934, 2.228, 12.356], [5.511, 7.629, 15.776], [8.164, 0.675, 18.105]]}, "run_times": ["melt and quench of 2 cells with the learned potential PET-MAD, 64 runs (167 atoms): 2,068 to 5,262 s each on 4 vCPUs (AMD EPYC, Intel Xeon).", "r²SCAN relaxation in VASP, 128 runs (167 atoms): 1,281 to 13,931 s each on 16 vCPUs (AMD EPYC, Intel Xeon).", "HSE06 single point in VASP, 4 runs (167 atoms): 1,666 to 3,541 s each on 16 vCPUs (AMD EPYC, Intel Xeon)."]}